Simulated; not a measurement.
{"formula": "Ni3Bi2S2", "space_group": "C2/m", "property": "surface energy and work function", "of": {"face": "(0 0 1)", "termination": "NiS2, with Bi at 0.26 Å beneath it as cut"}, "method": {"name": "r²SCAN on a slab", "program": "dft", "known_error": "In our r²SCAN tests, work functions were 0.2 eV too low on average and up to 0.7 (37 faces of 16 crystals), and five elements' mean surface energies within 21% of measurement; compounds' are untested."}, "notes": ["The slab has no spin, so any moment that Ni would take up at the face is left out.", "The surface stress is rough: in our test on one face of a metal, it went from 0.8 to 1.9 N/m with the mesh and the thickness.", "The slab is bare and stoichiometric. A learned potential (PET-OMat) chose its cut and starting positions, from which r²SCAN relaxed it. A reconstruction may have been missed, and no other thickness was tried.", "The values leave out spin–orbit coupling.", "The remaining notes are on the crystal's structure and ground state.", "A measured crystal that otherwise matches it is reported with a distortion to a lower symmetry, which the calculated one lacks."], "caution": "Some of these results are doubtful; see the notes after them.", "values": {"surface_energy_J_per_m2": 0.25, "work_function_eV": 4.46, "tensile_surface_stress_averaged_over_directions_N_per_m": 0.9, "outer_atoms_move_out_from_slab_middle_A": {"Ni": -0.49, "S": 0.04}}, "structure": {"cell": {"a": 11.111, "b": 8.07, "c": 8.059, "beta": 45.48}, "sites": [["Ni", "4e", 0.25, 0.25, 0], ["Ni", "4g", 0, 0.2309, 0], ["Ni", "4i", 0.2286, 0, 0.2883], ["Bi", "4i", 0.0032, 0, 0.2438], ["Bi", "4i", 0.4922, 0, 0.7819], ["S", "8j", 0.2274, 0.2691, 0.2893]], "relaxed_in": "r²SCAN", "starting_structure": "a measured one from the Crystallography Open Database", "slab": {"atoms": 28, "thickness_A": 11.5, "surface_cell": {"a": 6.87, "b": 6.87, "gamma": 108.0}}}, "ground_state": {"method": "r²SCAN", "program": "dft", "energy_above_hull_meV_per_atom": 0, "magnetic_order": "none"}, "notes_on_the_results": {"notes": ["The atoms of so soft a crystal can stay where the learned potential left them, with forces under the limit, so the outer atoms' moves are unsure.", "The cut breaks 4.5 Ni–Bi (2.69 Å) bonds per nm², besides 17.8 Bi–S (3.39 to 3.45 Å) contacts, for the two new faces together.", "The remaining notes are on the crystal's structure and ground state.", "The crystal's relaxation began in space group C2/m with 28 atoms in the primitive cell, and ended within 0.03 Å of a smaller cell in that group.", "Spin–orbit coupling takes the ground state's density of states at the Fermi level from 0.29 to 0.39 per eV per atom."]}, "run_times": {"this_property": ["The learned potential PET-OMat, first guess at the structure, which DFT may not use (14 atoms): 12 s on 4 vCPUs (Intel Xeon).", "The learned potential PET-OMat, screening and relaxations of candidate slabs, 3 runs (at most 112 atoms): from 2.2 min (1 face) to 5.0 min (14 faces) on 16 vCPUs, summing to 9.5 min.", "r²SCAN relaxation in a fixed cell (28 atoms, 36 k-points, cell with vacuum, 6 steps): 3.0 min on 4 vCPUs (Intel Xeon 6975P-C).", "r²SCAN relaxation in a fixed cell, 3 runs (cell with vacuum, 7 steps): from 62 s (28 atoms, 36 k-points) to 3.0 min (56 atoms, 18 k-points) on 16 vCPUs, summing to 6.1 min.", "r²SCAN single point, 2 runs: 1.9 min (14 atoms, 768 k-points) and 2.3 min (28 atoms, 64 k-points, cell with vacuum) on 4 vCPUs (Intel Xeon).", "r²SCAN single point, 6 runs: from 71 s (14 atoms, 768 k-points) to 3.7 min (28 atoms, 480 k-points) on 16 vCPUs (Intel Xeon), summing to 14 min.", "Together these used 8.4 vCPU-hours.", "These runs were for 4 cuts of its faces together."]}}